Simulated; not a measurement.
{"formula": "K2CaCeTe4", "space_group": "P2/m", "property": "band gap", "method": {"name": "HSE06, without phonons or spin–orbit coupling, but for the values that name the coupling", "program": "dft", "known_error": "In our three tests on gaps that end in an empty f level, HSE06 without spin–orbit coupling lay 0 to 1.1 eV above the measured optical gap."}, "notes": ["The change that spin–orbit coupling makes to the gap is from HSE06 made self-consistent with it.", "Coordinates of k are in the reciprocal axes of the conventional cell.", "The remaining notes are on the crystal's structure and ground state.", "r²SCAN leaves the 4f electron of trivalent Ce at the Fermi level, which can make an insulator a metal. A partly filled 4f shell has several states in r²SCAN, and a calculation can end in one that is up to 0.1 eV per atom above the lowest."], "caution": "The crystal's structure or ground state is in some doubt; see the notes after the results.", "structure": {"cell": {"a": 7.84, "b": 4.589, "c": 8.47, "beta": 108.08}, "sites": [["K", "1a", 0, 0, 0], ["K", "1e", 0.5, 0.5, 0], ["Ca", "1f", 0, 0.5, 0.5], ["Ce", "1g", 0.5, 0, 0.5], ["Te", "2m", 0.2482, 0, 0.7129], ["Te", "2n", 0.2701, 0.5, 0.2875]], "relaxed_in": "r²SCAN+rVV10", "starting_structure": "a calculated one from the Alexandria database"}, "values": {"band_gap_eV": 1.2, "gap_type": "indirect", "valence_top_at": "Γ", "conduction_bottom_at": "zone-boundary point k = (0.5, 0.5, 0)", "least_direct_gap_eV": 1.49, "least_direct_gap_at": "zone-boundary point k = (0.5, 0, −0.5)", "band_gap_with_spin_orbit_eV": 0.92, "least_direct_gap_with_spin_orbit_eV": 1.24}, "ground_state": {"method": "r²SCAN+rVV10", "program": "dft", "energy_above_hull_meV_per_atom": 34, "band_gap_eV": 0.63, "band_gap_with_spin_orbit_eV": 0.42, "magnetic_order": "none"}, "notes_on_the_results": {"notes": ["The remaining notes are on the crystal's structure and ground state.", "Its Ce comes out tetravalent, with no moment, which is doubtful in a compound without N, O, F or Cl: in our tests Ce was trivalent in all 30 such compounds that had a gap and a measured structure, though most of their formulas ask for that. So the real crystal, if it exists, may have moments on Ce, and then a narrower gap or none, whatever the method's usual error."]}, "run_times": {"this_property": ["HSE06 single point with band energies, 2 runs (8 atoms): 55 s (12 k-points, bands at 3 k-points) and 3.3 min (54 k-points, bands at 8 k-points) on 16 vCPUs (Intel Xeon).", "HSE06+SOC single point with band energies (8 atoms, 12 k-points, bands at 3 k-points): 3.5 min on 16 vCPUs (AMD EPYC).", "Together these used 2.0 vCPU-hours."]}}